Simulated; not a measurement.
{"formula": "Na5H29I2O24", "space_group": "P-1", "property": "spin–orbit splittings at the band edges", "method": {"name": "r²SCAN with spin–orbit coupling", "program": "dft", "known_error": "In our tests on 11 semiconductors with no atom heavier than tellurium, r²SCAN's split-off energies were typically 5% under the measured ones (in Carrier and Wei, arXiv:cond-mat/0403409), while its gaps are usually too narrow, and its spin splittings have had only one test against measurement (Sakano et al., arXiv:1205.3005)."}, "notes": ["The bands, and so the gap, were made self-consistent with spin–orbit coupling, with no atom moved.", "The crystal has an inversion, which with time reversal keeps every level twofold, so no band's spins are split.", "Coordinates of k are in the reciprocal axes of the conventional cell.", "The remaining notes are on the crystal's structure and ground state.", "The gap in r²SCAN+rVV10 is typically 20 to 30% too narrow, by our tests."], "caution": "The crystal's structure or ground state is in some doubt; see the notes after the results.", "structure": {"cell": {"a": 8.915, "b": 8.98, "c": 8.599, "alpha": 122.31, "beta": 97.62, "gamma": 95.81}, "sites": [["Na", "1a", 0, 0, 0], ["Na", "2i", 0.1064, 0.6096, 0.8489], ["Na", "2i", 0.3761, 0.3617, 0.6279], ["H", "1c", 0, 0.5, 0], ["H", "2i", -0.0781, 0.6844, 0.6276], ["H", "2i", 0.0433, 0.8227, 0.2141], ["H", "2i", 0.1634, 0.1737, 0.6748], ["H", "2i", 0.0769, 0.8027, 0.646], ["H", "2i", 0.1595, 0.3569, 0.8569], ["H", "2i", 0.1792, 0.5763, 0.1767], ["H", "2i", 0.2038, 0.933, 0.2544], ["H", "2i", 0.2775, 0.3231, 0.2654], ["H", "2i", 0.2533, 0.0944, 0.9203], ["H", "2i", 0.3017, 0.5278, 0.4208], ["H", "2i", 0.3457, 0.0791, 0.0766], ["H", "2i", 0.3966, 0.7431, 0.8099], ["H", "2i", 0.4295, 0.7112, 0.9696], ["H", "2i", 0.4366, 0.7469, 0.2437], ["I", "2i", 0.4056, 0.9532, 0.616], ["O", "2i", 0.0278, 0.7447, 0.7003], ["O", "2i", 0.1445, 0.2941, 0.7169], ["O", "2i", 0.1142, 0.4708, 0.0634], ["O", "2i", 0.107, 0.8687, 0.1598], ["O", "2i", 0.2128, 0.981, 0.6527], ["O", "2i", 0.256, 0.1208, 0.0464], ["O", "2i", 0.2811, 0.4086, 0.4001], ["O", "2i", 0.3813, 0.0329, 0.437], ["O", "2i", 0.3578, 0.7199, 0.4112], ["O", "2i", 0.3667, 0.6562, 0.8423], ["O", "2i", 0.4799, 0.2178, 0.8027], ["O", "2i", 0.476, 0.914, 0.7935]], "relaxed_in": "r²SCAN+rVV10", "starting_structure": "a calculated one from the Materials Project"}, "values": {"r²SCAN_gap_without_the_coupling_eV": 2.72, "r²SCAN_gap_with_the_coupling_eV": 2.73, "valence_top_at": "zone-boundary point k = (0.5, 0.5, −0.5)", "conduction_bottom_at": "Γ", "valence_spin_splitting_meV": 0, "valence_spin_splitting_coefficient_α_eV_Å": 0, "conduction_spin_splitting_meV": 0, "conduction_spin_splitting_coefficient_α_eV_Å": 0}, "ground_state": {"method": "r²SCAN+rVV10", "program": "dft", "energy_above_hull_meV_per_atom": 26, "magnetic_order": "none"}, "notes_on_the_results": {"notes": ["Without the coupling, neither edge is a threefold level that lies clear of the other bands, so no split-off energy is given.", "The remaining notes are on the crystal's structure and ground state.", "The crystal's relaxation moved far from the starting structure."]}, "run_times": {"this_property": ["r²SCAN single point, 2 runs (60 atoms): 12 s (3×3×3 k-mesh) and 27 s (100 k-points) on 16 vCPUs (AMD EPYC).", "r²SCAN single point with band energies, 2 runs (60 atoms, 3×3×3 k-mesh): 17 s (bands at 29 k-points) and 47 s (bands at 107 k-points) on 16 vCPUs (AMD EPYC).", "r²SCAN+SOC single point with band energies (60 atoms, 3×3×3 k-mesh, with a search for the band edges over many further k-points): 35 s on 16 vCPUs (AMD EPYC).", "Together these used 37 vCPU-minutes."]}}